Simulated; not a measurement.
{"series": "Wet etching of B(OH)₂–OSi(OH)₃, with 6 further water molecules", "what_changes": "the etchant", "about": "These values are gathered from the members' own records, and the series may have further members that aren't given here. A pair of members is compared in the methods that have both. The methods disagree on it if two put it in opposite orders, each by more than any stated margin, and it's otherwise too close to tell if one is within that margin. Signs are counted likewise. A percentage is null where the mean size is within the margin. Agreement between methods doesn't show that they're right.", "quantities": [{"quantity": "the free-energy barrier at 25 °C, in kJ/mol, as the largest rise from the separate reactants, their complex or an intermediate", "methods_and_checks": ["Each cluster is a free molecule, whose name gives the bond that breaks after a dash, or as atoms 1 and 2 of its SMILES, and one step's rate isn't a film's etch rate. The functionals' values are def2-TZVPD single points by PySCF 2.15.1, in SMD water unless another continuum is named, on B3LYP-D4's structures, which a learned potential proposed, and with B3LYP-D4's vibrations. Any CCSD(T) is Psi4 1.11's DLPNO, with MP2's correction to the basis limit and ωB97M-V's solvation. The separate reactants are the cluster alone, and the etchant with its waters, each at 1 mol/L but for water, which is pure. Every method's barrier is along the path whose top is the lowest found by ωB97M-V, though it may start from a minimum beside that path, and every method's highest free energy is on that same path, which needn't be the lowest by the other methods. These calculations missed their check against measurements. ωB97M-V's barriers are 13 kJ/mol (17%) off on average for molecules in water, and order 49 of 53 clearly different pairs rightly, but its differences are about as far off as the measured ones are large. Against films' etch rates it's 27 kJ/mol (30%) off for Si, Ge and their compounds, and 44 (54%) too low for metals' oxides. It orders only 24 of 35 clear pairs of films rightly, and wrongly makes nitride faster than silica in dilute HF, and Ge slower than Si in H₂O₂.", {"for": ["OH⁻", "H₃O⁺ (hydrolysis)"], "about": "Water's own path also runs in such a bath, so a barrier above water's doesn't mean that this etchant slows the step."}, {"for": ["H₃O⁺ (hydrolysis)"], "about": "H₃O⁺ has to stay beside the bond, and one of its own few waters attacks, so its barrier is probably higher than in a bath. "}], "members": [{"member": "water", "note": "Associative.", "ωB97M-V": 41.6, "PBE0-D3(BJ)": 36.5, "r²SCAN-D4": 33.8, "LC-ωPBE-D3(BJ)": 39.2, "ωB97M-V in C-PCM": 43.9}, {"member": "OH⁻", "note": "Associative.", "ωB97M-V": 41.2, "PBE0-D3(BJ)": 41.2, "r²SCAN-D4": 37.9, "LC-ωPBE-D3(BJ)": 46.1, "ωB97M-V in C-PCM": 43.2}, {"member": "H₃O⁺ (hydrolysis)", "note": "Associative.", "PBE0-D3(BJ)": 53.4, "r²SCAN-D4": 47.4, "LC-ωPBE-D3(BJ)": 58.3, "ωB97M-V in C-PCM": 64.7}, {"member": "HF", "note": "Associative.", "ωB97M-V": 40.0, "PBE0-D3(BJ)": 43.5, "r²SCAN-D4": 32.3, "LC-ωPBE-D3(BJ)": 48.9, "ωB97M-V in C-PCM": 50.6}, {"member": "F⁻", "note": "Associative.", "ωB97M-V": 65.6, "PBE0-D3(BJ)": 60.1, "r²SCAN-D4": 51.5, "LC-ωPBE-D3(BJ)": 76.5, "ωB97M-V in C-PCM": 57.3}, {"member": "HF₂⁻", "note": "Associative.", "ωB97M-V": 33.5, "PBE0-D3(BJ)": 35.0, "r²SCAN-D4": 27.2, "LC-ωPBE-D3(BJ)": 35.4, "ωB97M-V in C-PCM": 38.5}, {"member": "H₃PO₄", "note": "Associative.", "ωB97M-V": 54.2, "PBE0-D3(BJ)": 55.8, "r²SCAN-D4": 52.2, "LC-ωPBE-D3(BJ)": 58.7, "ωB97M-V in C-PCM": 56.7}]}, {"quantity": "the path's highest free energy above the separate reactants at 25 °C, in kJ/mol", "methods_and_checks": ["Each cluster is a free molecule, whose name gives the bond that breaks after a dash, or as atoms 1 and 2 of its SMILES, and one step's rate isn't a film's etch rate. The functionals' values are def2-TZVPD single points by PySCF 2.15.1, in SMD water unless another continuum is named, on B3LYP-D4's structures, which a learned potential proposed, and with B3LYP-D4's vibrations. Any CCSD(T) is Psi4 1.11's DLPNO, with MP2's correction to the basis limit and ωB97M-V's solvation. The separate reactants are the cluster alone, and the etchant with its waters, each at 1 mol/L but for water, which is pure. Every method's barrier is along the path whose top is the lowest found by ωB97M-V, though it may start from a minimum beside that path, and every method's highest free energy is on that same path, which needn't be the lowest by the other methods. These calculations missed their check against measurements. ωB97M-V's barriers are 13 kJ/mol (17%) off on average for molecules in water, and order 49 of 53 clearly different pairs rightly, but its differences are about as far off as the measured ones are large. Against films' etch rates it's 27 kJ/mol (30%) off for Si, Ge and their compounds, and 44 (54%) too low for metals' oxides. It orders only 24 of 35 clear pairs of films rightly, and wrongly makes nitride faster than silica in dilute HF, and Ge slower than Si in H₂O₂.", {"for": ["OH⁻", "H₃O⁺ (hydrolysis)"], "about": "Water's own path also runs in such a bath, so a barrier above water's doesn't mean that this etchant slows the step."}, {"for": ["H₃O⁺ (hydrolysis)"], "about": "H₃O⁺ has to stay beside the bond, and one of its own few waters attacks, so its barrier is probably higher than in a bath. "}], "members": [{"member": "water", "ωB97M-V": 41.6, "PBE0-D3(BJ)": 36.5, "r²SCAN-D4": 31.4, "LC-ωPBE-D3(BJ)": 39.2, "ωB97M-V in C-PCM": 43.9}, {"member": "OH⁻", "ωB97M-V": 11.7, "PBE0-D3(BJ)": 11.1, "r²SCAN-D4": 3.5, "LC-ωPBE-D3(BJ)": 18.9, "ωB97M-V in C-PCM": 10.2}, {"member": "H₃O⁺ (hydrolysis)", "PBE0-D3(BJ)": 53.4, "r²SCAN-D4": 47.4, "LC-ωPBE-D3(BJ)": 58.3, "ωB97M-V in C-PCM": 64.7}, {"member": "HF", "ωB97M-V": 40.0, "PBE0-D3(BJ)": 43.5, "r²SCAN-D4": 32.1, "LC-ωPBE-D3(BJ)": 48.9, "ωB97M-V in C-PCM": 50.6}, {"member": "F⁻", "ωB97M-V": 65.6, "PBE0-D3(BJ)": 60.1, "r²SCAN-D4": 51.5, "LC-ωPBE-D3(BJ)": 76.5, "ωB97M-V in C-PCM": 49.7}, {"member": "HF₂⁻", "ωB97M-V": 33.5, "PBE0-D3(BJ)": 32.6, "r²SCAN-D4": 24.3, "LC-ωPBE-D3(BJ)": 35.4, "ωB97M-V in C-PCM": 37.4}, {"member": "H₃PO₄", "ωB97M-V": 54.2, "PBE0-D3(BJ)": 55.8, "r²SCAN-D4": 51.1, "LC-ωPBE-D3(BJ)": 58.7, "ωB97M-V in C-PCM": 56.7}]}, {"quantity": "the free energy of the whole reaction with the neutral reagent, between separate molecules with no explicit water at 25 °C, in kJ/mol", "methods_and_checks": ["Each cluster is a free molecule, whose name gives the bond that breaks after a dash, or as atoms 1 and 2 of its SMILES, and one step's rate isn't a film's etch rate. The functionals' values are def2-TZVPD single points by PySCF 2.15.1, in SMD water unless another continuum is named, on B3LYP-D4's structures, which a learned potential proposed, and with B3LYP-D4's vibrations. Any CCSD(T) is Psi4 1.11's DLPNO, with MP2's correction to the basis limit and ωB97M-V's solvation. The separate reactants are the cluster alone, and the etchant with its waters, each at 1 mol/L but for water, which is pure.", "Against eight measured equilibria, ωB97M-V's net reactions are 28 kJ/mol (109%) too favourable for the four in which HF replaces a borate's OH, and 6 (47%) off on average for the rest.", {"for": ["HF"], "about": "Against the NBS tables (Wagman et al., J. Phys. Chem. Ref. Data 11, Suppl. 2, 1982), ωB97M-V in SMD hydrates a lone HF 14 kJ/mol (43%) too weakly, and a water 4 kJ/mol (16%) too strongly, which by itself makes the side with HF too high."}], "members": [{"member": "water", "ωB97M-V": -10.5, "PBE0-D3(BJ)": -11.5, "r²SCAN-D4": -11.2, "LC-ωPBE-D3(BJ)": -10.7, "CCSD(T)": -9.6, "ωB97M-V in C-PCM": -9.5}, {"member": "HF", "ωB97M-V": -24.8, "PBE0-D3(BJ)": -24.6, "r²SCAN-D4": -27.4, "LC-ωPBE-D3(BJ)": -23.5, "CCSD(T)": -23.3, "ωB97M-V in C-PCM": -20.8}, {"member": "H₃PO₄", "ωB97M-V": 6.8, "PBE0-D3(BJ)": 7.2, "r²SCAN-D4": 7.4, "LC-ωPBE-D3(BJ)": 7.4, "CCSD(T)": 6.7, "ωB97M-V in C-PCM": 8.0}], "agreement": {"margin": 4.0, "all methods": {"on_each_member's_sign": {"agree": 3, "disagree": 0}, "on_each_pair's_order": {"agree": 3, "disagree": 0}}, "PBE0-D3(BJ) against ωB97M-V": {"on_each_member's_sign": {"agree": 3, "disagree": 0}, "on_each_pair's_order": {"agree": 3, "disagree": 0}, "mean_difference": -0.133, "mean_absolute_difference_as_percent_of_the_mean_size": 3.8, "mean_absolute_difference_in_changes_between_members_as_percent_of_their_mean_size": 4.4}, "r²SCAN-D4 against ωB97M-V": {"on_each_member's_sign": {"agree": 3, "disagree": 0}, "on_each_pair's_order": {"agree": 3, "disagree": 0}, "mean_difference": -0.9, "mean_absolute_difference_as_percent_of_the_mean_size": 9.3, "mean_absolute_difference_in_changes_between_members_as_percent_of_their_mean_size": 10.1}, "LC-ωPBE-D3(BJ) against ωB97M-V": {"on_each_member's_sign": {"agree": 3, "disagree": 0}, "on_each_pair's_order": {"agree": 3, "disagree": 0}, "mean_difference": 0.567, "mean_absolute_difference_as_percent_of_the_mean_size": 5.0, "mean_absolute_difference_in_changes_between_members_as_percent_of_their_mean_size": 4.7}, "CCSD(T) against ωB97M-V": {"on_each_member's_sign": {"agree": 3, "disagree": 0}, "on_each_pair's_order": {"agree": 3, "disagree": 0}, "mean_difference": 0.767, "mean_absolute_difference_as_percent_of_the_mean_size": 5.9, "mean_absolute_difference_in_changes_between_members_as_percent_of_their_mean_size": 5.1}, "ωB97M-V in C-PCM against ωB97M-V": {"on_each_member's_sign": {"agree": 3, "disagree": 0}, "on_each_pair's_order": {"agree": 3, "disagree": 0}, "mean_difference": 2.07, "mean_absolute_difference_as_percent_of_the_mean_size": 14.7, "mean_absolute_difference_in_changes_between_members_as_percent_of_their_mean_size": 9.5}}}]}